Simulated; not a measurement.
{"formula": "ZrSe2", "space_group": "P6_3mc", "property": "dielectric response", "method": {"name": "r²SCAN perturbation theory for the field, and r²SCAN+rVV10 finite displacements for the vibrations, at 0 K", "program": "dft"}, "notes": ["In our tests on crystals that have gaps under 1.5 eV and no Pb or Bi, the electronic permittivity was up to 40% off.", "The indices and the reflectance, at normal incidence, hold well below the gap and above the vibrations, and the polarisability is by Clausius and Mossotti's relation. A single permittivity is a mean over directions, and the single index and the reflectance follow from the mean electronic permittivity. The principal indices are listed lowest first, and the birefringence is their spread.", "Tensors have x along a and y in the plane of a and b, and a Born tensor is that of the atom at its site's listed position, with a row for each direction of the field. An element's sites are numbered in the structure's order.", "The listed frequencies are harmonic, at Γ and transverse, with each degenerate set given once. Stability away from Γ wasn't calculated.", "The static permittivity is for a cell that keeps its shape, so it leaves out any part from a piezoelectric strain."], "caution": "Some of these results are doubtful; see the notes after them.", "structure": {"cell": {"a": 3.791, "c": 12.539}, "sites": [["Zr", "2b", "1/3", "2/3", 0], ["Se", "2a", 0, 0, 0.1252], ["Se", "2b", "1/3", "2/3", 0.3752]], "relaxed_in": "r²SCAN+rVV10", "starting_structure": "a calculated one from the Open Quantum Materials Database"}, "values": {"static_permittivity": 38.5, "electronic_permittivity": 10.2, "ionic_permittivity": 28.3, "refractive_index": 3.2, "principal_refractive_indices": [2.4, 3.53, 3.53], "birefringence": 1.131, "reflectance_below_the_gap": 0.274, "electronic_polarisability_Å3_per_formula_unit": 14.1, "static_permittivity_tensor": [[54.7, 0, 0], [0, 54.7, 0], [0, 0, 6.32]], "electronic_permittivity_tensor": [[12.5, 0, 0], [0, 12.5, 0], [0, 0, 5.76]], "born_charges_e": [{"site": "Zr", "mean": 5.37, "tensor": [[7.15, 0, 0], [0, 7.15, 0], [0, 0, 1.8]]}, {"site": "Se1", "mean": -2.7, "tensor": [[-3.57, 0, 0], [0, -3.57, 0], [0, 0, -0.96]]}, {"site": "Se2", "mean": -2.66, "tensor": [[-3.57, 0, 0], [0, -3.57, 0], [0, 0, -0.84]]}], "infrared_active_frequencies_cm-1": [115, 148, 195, 251], "permittivity_that_each_adds": [28.1, 0.0, 0.0, 0.19], "other_optical_frequencies_cm-1": [19, 45, 115, 147, 190, 263], "highest_polar_longitudinal_frequency_cm-1": 263}, "ground_state": {"method": "r²SCAN+rVV10", "program": "dft", "energy_above_hull_meV_per_atom": 6, "magnetic_order": "none"}, "notes_on_the_results": {"notes": ["The least direct gap is only 1.38 eV in r²SCAN+rVV10, whose gaps are usually too narrow, so the electronic permittivity and the figures that grow with it may be too large. In our tests r²SCAN's ε∞ was 7% above measurement in GaAs, but 29% in Cu₂O, whose band edge has d states.", "Of the 28.3 that the ions add to the mean permittivity, 28.1 comes from the vibration at 115 cm⁻¹ (kinetic energy 63% Zr and 37% Se). The polar vibrations' mean frequency, weighted by what each adds and taken over inverse squares, is 115 cm⁻¹.", "The lowest optical vibration's kinetic energy is 61% Se and 39% Zr, and the highest one's 62% Zr and 38% Se.", "The lowest frequency is too near zero to tell whether the crystal would distort, since for such a vibration a real one under 20 cm⁻¹ can't be told from an imaginary one.", "The remaining notes are on the crystal's structure and ground state.", "The crystal's relaxation began in space group Cmc2_1 with 6 atoms in the primitive cell, and ended within 0.03 Å of the higher symmetry of space group P6_3mc.", "The crystal lies 6 meV per atom above another structure of this formula, one from the Materials Project in space group P-3m1.", "At its size, the gap in r²SCAN+rVV10 is typically 20 to 40% too narrow, by our tests, and can be under half the real one."], "on_the_method": {"known_error": "In our tests against measurements, in r²SCAN, electronic permittivities over 5, in transition metals' compounds, were typically 16% too high (12 crystals), and static ones from 20 to 40 were 16% off (20, mostly measured at room temperature)."}}, "run_times": {"this_property": ["r²SCAN+rVV10 finite-difference Γ-point phonons with their ground state (6 atoms, 144 k-points): 48 s on 16 vCPUs (AMD EPYC).", "r²SCAN DFPT permittivity and Born charges with their ground state (6 atoms, 144 k-points, 588-point k-mesh for the density and further k-points of its own for the field's response): 79 s on 16 vCPUs (AMD EPYC).", "Together these used 34 vCPU-minutes."]}}